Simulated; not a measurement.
{"formula": "TiIr2Ga2", "space_group": "Pmmn", "property": "relaxed structure and formation energy", "method": {"name": "r²SCAN", "program": "our DFT code", "known_error": "On alloys and other crystals with few anions or none in our tests, it missed measured formation enthalpies by 0.05 eV per atom and volumes by 1.5% on average. Its competing phases and elements may have used any of our builds. Put on one zero, their energies agreed within 0.13 meV per atom in nine of ten, but about one magnetic run in fifty ended in another state."}, "notes": ["A learned potential took the relaxation's first steps, and DFT finished it. No distortion of lower symmetry was looked for, except any that an order of spins or orbitals brings, so the crystal may be unstable against one.", "The values with spin–orbit coupling rest on a further run, with no atom moved. All the others leave it out. In our tests on six compounds, our DFT code and VASP differed by 0.01 eV per atom on average in the coupling's effect on the formation energy.", "The hull is built from a list of measured and predicted phases of these elements, in the same method. Most of those were relaxed by a learned potential and then loosely by DFT, which in a few left the potential's cell as it was.", "In our tests the cohesive energies of 22 transition metals missed by 0.4 eV per atom on average, and a compound carries its elements' errors in proportion.", "The states at the Fermi level are averaged over about 0.1 eV.", "A label such as Ir1 counts that element's sites, in the structure's order.", "The formation energy is relative to ω-Ti (lower in r²SCAN than its usual form), fcc Ir and α-Ga.", "Our list of phases has no other structure of this formula, so none was compared."], "structure": {"origin_choice": 2, "cell": {"a": 4.083, "b": 4.204, "c": 9.335}, "sites": [["Ti", "2a", 0.25, 0.25, 0.1792], ["Ir", "2b", 0.25, 0.75, 0.3356], ["Ir", "2b", 0.25, 0.75, 0.9957], ["Ga", "2a", 0.25, 0.25, 0.4958], ["Ga", "2a", 0.25, 0.25, 0.8242]], "relaxed_in": "r²SCAN", "before_relaxation": {"source": "a calculated one from the Alexandria database", "space_group": "Pmmn", "origin_choice": 2, "cell": {"a": 4.136, "b": 4.222, "c": 9.405}, "sites": [["Ti", "2a", 0.25, 0.25, 0.1788], ["Ir", "2b", 0.25, 0.75, 0.3361], ["Ir", "2b", 0.25, 0.75, 0.9954], ["Ga", "2a", 0.25, 0.25, 0.4974], ["Ga", "2a", 0.25, 0.25, 0.8231]]}}, "values": {"formation_energy_eV_per_atom": -0.688, "energy_above_hull_meV_per_atom": 72, "cohesive_energy_eV_per_atom": 5.61, "band_gap_eV": 0.0, "states_at_fermi_level_per_eV_per_atom": 0.42, "unenhanced_sommerfeld_coefficient_mJ_per_K2_per_mol_of_atoms": 1.0, "density_g_per_cm3": 11.85, "volume_Å3_per_atom": 16.02, "magnetic_order": "none", "formation_energy_with_spin_orbit_eV_per_atom": -0.674, "band_gap_with_spin_orbit_eV": 0.0, "states_at_fermi_level_with_spin_orbit_per_eV_per_atom": 0.43, "dimensions_of_bonding": 3, "is_polar": false, "nearest_neighbours_Å": {"Ir–Ga": 2.53, "Ti–Ir": 2.56}, "neighbours": {"Ti": "6 Ir (2 at 2.56, 2 at 2.61 and 2 at 2.71 Å) and 5 Ga (4 at 2.93 and 1 at 2.95 Å)", "Ir1": "6 Ga (2 at 2.53 and 4 at 2.58 Å) and 2 Ti at 2.56 Å", "Ir2": "4 Ti (2 at 2.61 and 2 at 2.71 Å), 4 Ga at 2.64 Å and 4 Ir at 2.93 Å", "Ga1": "4 Ir at 2.58 Å, 5 Ga (4 at 2.93 and 1 at 3.07 Å) and 1 Ti at 2.95 Å", "Ga2": "6 Ir (2 at 2.53 and 4 at 2.64 Å), 4 Ti at 2.93 Å and 1 Ga at 3.07 Å"}, "lowest_mixture_of_other_formulas": [{"formula": "Ir2TiGa", "space_group": "I4/mmm", "share_of_atoms": 0.444, "formation_energy_eV_per_atom": -0.874, "structure_is_from": "OQMD"}, {"formula": "Ir4Ga9", "space_group": "I4_1/acd", "share_of_atoms": 0.289, "formation_energy_eV_per_atom": -0.486, "structure_is_by_analogy": true}, {"formula": "TiIrGa", "space_group": "P-62m", "share_of_atoms": 0.267, "formation_energy_eV_per_atom": -0.865, "structure_is_from": "Alexandria"}], "energy_above_that_mixture_meV_per_atom": 72}, "notes_on_the_results": {"notes": ["No lower state came from starting with parallel or opposed spins."]}, "run_times": {"relaxation_and_ground_state": ["The learned potential PET-MAD, first guess at the structure, which DFT may not use (10 atoms): 15 s on 4 vCPUs (AMD EPYC).", "Our DFT code, r²SCAN single point, 8 runs (10 atoms): from 8 s (196 k-points, light settings) to 19 s (196 k-points, spin-polarised, light settings) on 4 vCPUs (AMD EPYC), summing to 98 s.", "Our DFT code, r²SCAN single point, 4 runs (20 atoms, spin-polarised, light settings): from 11 s to 26 s (both of those: 108 k-points) on 16 vCPUs, summing to 72 s.", "Our DFT code, r²SCAN relaxation, 2 runs (10 atoms): 10 s (252 k-points, 6 steps) and 19 s (576 k-points, 5 steps) on 16 vCPUs (Intel Xeon).", "Our DFT code, r²SCAN single point with band energies (10 atoms, 294 k-points, bands at 246 k-points): 12 s on 16 vCPUs (Intel Xeon).", "Our DFT code, r²SCAN single point with density of states (10 atoms, 147 k-points, 1,176-point k-mesh for the density of states): 14 s on 16 vCPUs (Intel Xeon).", "Our DFT code, r²SCAN+SOC single point with density of states (10 atoms, 147 k-points, 1,176-point k-mesh for the density of states): 39 s on 16 vCPUs (Intel Xeon).", "Together these used 52 vCPU-minutes."]}}